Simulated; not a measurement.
{"series": "Responses to fields and strains: GaN with 3n Zn on cation sites and n Mo on cation sites, in a cell of 48 formula units, stress-free", "what_changes": "the number n", "about": "These values are gathered from the members' own records, and the series may have further members that aren't given here. A pair of members is compared in the methods that have both. The methods disagree on it if two put it in opposite orders, each by more than any stated margin, and it's otherwise too close to tell if one is within that margin. Signs are counted likewise. A percentage is null where the mean size is within the margin. Agreement between methods doesn't show that they're right.", "quantities": [{"quantity": "the wurtzite phase's static permittivity along c", "methods_and_checks": ["DFT, for one domain at 0 K, from structures that the learned potential PET-MAD proposed. Each functional has its own relaxations. Against measurements, the static permittivity of stress-free cells in r²SCAN+rVV10 had errors of +0 to +1% (2 values) in GaN."], "members": [{"member": "n = 0 (Ga48N48)", "r²SCAN+rVV10": 10.54, "r²SCAN": 10.63, "PBEsol": 11.19, "LDA": 10.7, "HSE06": 10.28}, {"member": "n = 1 (Ga44Zn3MoN48)", "r²SCAN+rVV10": 11.82, "r²SCAN": 11.96, "PBEsol": 12.67, "LDA": 12.14, "HSE06": 11.61}, {"member": "n = 2 (Ga40Zn6Mo2N48)", "note": "Its own record lists a doubt. In PBEsol and LDA the wurtzite phase's gap is under 0.6 eV, where a functional's error in the gap can weigh heavily on the responses.", "r²SCAN+rVV10": 13.22, "r²SCAN": 13.39, "PBEsol": 14.29, "LDA": 13.76, "HSE06": 12.98}, {"member": "n = 4 (Ga32Zn12Mo4N48)", "note": "No value in r²SCAN+rVV10. Its gap is under 0.3 eV, so no response was calculated.", "HSE06": 13.68}, {"member": "n = 6 (Ga24Zn18Mo6N48)", "note": "No value in r²SCAN+rVV10. Its gap is under 0.3 eV, so no response was calculated. Its own record lists a doubt. ", "HSE06": 18.03}], "agreement": {"margin": 0.05, "all methods": {"on_each_member's_sign": {"agree": 3, "disagree": 0}, "on_each_pair's_order": {"agree": 3, "disagree": 0}}, "r²SCAN+rVV10 against HSE06": {"on_each_member's_sign": {"agree": 3, "disagree": 0}, "on_each_pair's_order": {"agree": 3, "disagree": 0}, "mean_difference": 0.237, "mean_absolute_difference_as_percent_of_the_mean_size": 2.0, "mean_absolute_difference_in_changes_between_members_as_percent_of_their_mean_size": 1.9}, "r²SCAN against HSE06": {"on_each_member's_sign": {"agree": 3, "disagree": 0}, "on_each_pair's_order": {"agree": 3, "disagree": 0}, "mean_difference": 0.37, "mean_absolute_difference_as_percent_of_the_mean_size": 3.2, "mean_absolute_difference_in_changes_between_members_as_percent_of_their_mean_size": 2.2}, "PBEsol against HSE06": {"on_each_member's_sign": {"agree": 3, "disagree": 0}, "on_each_pair's_order": {"agree": 3, "disagree": 0}, "mean_difference": 1.09, "mean_absolute_difference_as_percent_of_the_mean_size": 9.4, "mean_absolute_difference_in_changes_between_members_as_percent_of_their_mean_size": 14.8}, "LDA against HSE06": {"on_each_member's_sign": {"agree": 3, "disagree": 0}, "on_each_pair's_order": {"agree": 3, "disagree": 0}, "mean_difference": 0.577, "mean_absolute_difference_as_percent_of_the_mean_size": 5.0, "mean_absolute_difference_in_changes_between_members_as_percent_of_their_mean_size": 13.3}}}, {"quantity": "the wurtzite phase's e33, in C/m²", "methods_and_checks": ["DFT, for one domain at 0 K, from structures that the learned potential PET-MAD proposed. Each functional has its own relaxations. This quantity wasn't checked against measurements in GaN."], "members": [{"member": "n = 0 (Ga48N48)", "r²SCAN+rVV10": 0.79, "r²SCAN": 0.73, "PBEsol": 0.75, "LDA": 0.81, "HSE06": 0.77}, {"member": "n = 1 (Ga44Zn3MoN48)", "r²SCAN+rVV10": 0.78, "r²SCAN": 0.7, "PBEsol": 0.74, "LDA": 0.83, "HSE06": 0.69}, {"member": "n = 2 (Ga40Zn6Mo2N48)", "note": "Its own record lists a doubt. In PBEsol and LDA the wurtzite phase's gap is under 0.6 eV, where a functional's error in the gap can weigh heavily on the responses.", "r²SCAN+rVV10": 0.82, "r²SCAN": 0.72, "PBEsol": 0.79, "LDA": 0.88, "HSE06": 0.7}, {"member": "n = 4 (Ga32Zn12Mo4N48)", "note": "No value in r²SCAN+rVV10. Its gap is under 0.3 eV, so no response was calculated.", "HSE06": 0.62}, {"member": "n = 6 (Ga24Zn18Mo6N48)", "note": "No value in r²SCAN+rVV10. Its gap is under 0.3 eV, so no response was calculated. Its own record lists a doubt. ", "HSE06": 0.5}], "agreement": {"margin": 0.015, "all methods": {"on_each_member's_sign": {"agree": 3, "disagree": 0}, "on_each_pair's_order": {"agree": 0, "disagree": 2, "too_close_to_tell": 1}}, "r²SCAN+rVV10 against HSE06": {"on_each_member's_sign": {"agree": 3, "disagree": 0}, "on_each_pair's_order": {"agree": 0, "disagree": 1, "too_close_to_tell": 2}, "mean_difference": 0.0767, "mean_absolute_difference_as_percent_of_the_mean_size": 10.6, "mean_absolute_difference_in_changes_between_members_as_percent_of_their_mean_size": 125.0}, "r²SCAN against HSE06": {"on_each_member's_sign": {"agree": 3, "disagree": 0}, "on_each_pair's_order": {"agree": 1, "disagree": 0, "too_close_to_tell": 2}, "mean_difference": -0.00333, "mean_absolute_difference_as_percent_of_the_mean_size": 3.2, "mean_absolute_difference_in_changes_between_members_as_percent_of_their_mean_size": 75.0}, "PBEsol against HSE06": {"on_each_member's_sign": {"agree": 3, "disagree": 0}, "on_each_pair's_order": {"agree": 0, "disagree": 1, "too_close_to_tell": 2}, "mean_difference": 0.04, "mean_absolute_difference_as_percent_of_the_mean_size": 7.4, "mean_absolute_difference_in_changes_between_members_as_percent_of_their_mean_size": 137.5}, "LDA against HSE06": {"on_each_member's_sign": {"agree": 3, "disagree": 0}, "on_each_pair's_order": {"agree": 0, "disagree": 2, "too_close_to_tell": 1}, "mean_difference": 0.12, "mean_absolute_difference_as_percent_of_the_mean_size": 16.7, "mean_absolute_difference_in_changes_between_members_as_percent_of_their_mean_size": 175.0}}}, {"quantity": "the wurtzite phase's d33 with its plane clamped, in pm/V", "methods_and_checks": ["DFT, for one domain at 0 K, from structures that the learned potential PET-MAD proposed. Each functional has its own relaxations. This quantity wasn't checked against measurements in GaN."], "members": [{"member": "n = 0 (Ga48N48)", "r²SCAN+rVV10": 1.96, "r²SCAN": 1.82, "PBEsol": 1.96, "LDA": 1.98, "HSE06": 1.92}, {"member": "n = 1 (Ga44Zn3MoN48)", "r²SCAN+rVV10": 2.09, "r²SCAN": 1.89, "PBEsol": 2.1, "LDA": 2.2, "HSE06": 1.86}, {"member": "n = 2 (Ga40Zn6Mo2N48)", "note": "Its own record lists a doubt. In PBEsol and LDA the wurtzite phase's gap is under 0.6 eV, where a functional's error in the gap can weigh heavily on the responses.", "r²SCAN+rVV10": 2.36, "r²SCAN": 2.11, "PBEsol": 2.4, "LDA": 2.51, "HSE06": 2.05}, {"member": "n = 4 (Ga32Zn12Mo4N48)", "note": "No value in r²SCAN+rVV10. Its gap is under 0.3 eV, so no response was calculated.", "HSE06": 1.99}, {"member": "n = 6 (Ga24Zn18Mo6N48)", "note": "No value in r²SCAN+rVV10. Its gap is under 0.3 eV, so no response was calculated. Its own record lists a doubt. ", "HSE06": 2.11}], "agreement": {"margin": 0.05, "all methods": {"on_each_member's_sign": {"agree": 3, "disagree": 0}, "on_each_pair's_order": {"agree": 2, "disagree": 1}}, "r²SCAN+rVV10 against HSE06": {"on_each_member's_sign": {"agree": 3, "disagree": 0}, "on_each_pair's_order": {"agree": 2, "disagree": 1}, "mean_difference": 0.193, "mean_absolute_difference_as_percent_of_the_mean_size": 9.9, "mean_absolute_difference_in_changes_between_members_as_percent_of_their_mean_size": 142.1}, "r²SCAN against HSE06": {"on_each_member's_sign": {"agree": 3, "disagree": 0}, "on_each_pair's_order": {"agree": 2, "disagree": 1}, "mean_difference": -0.00333, "mean_absolute_difference_as_percent_of_the_mean_size": 3.3, "mean_absolute_difference_in_changes_between_members_as_percent_of_their_mean_size": 84.2}, "PBEsol against HSE06": {"on_each_member's_sign": {"agree": 3, "disagree": 0}, "on_each_pair's_order": {"agree": 2, "disagree": 1}, "mean_difference": 0.21, "mean_absolute_difference_as_percent_of_the_mean_size": 10.8, "mean_absolute_difference_in_changes_between_members_as_percent_of_their_mean_size": 163.2}, "LDA against HSE06": {"on_each_member's_sign": {"agree": 3, "disagree": 0}, "on_each_pair's_order": {"agree": 2, "disagree": 1}, "mean_difference": 0.287, "mean_absolute_difference_as_percent_of_the_mean_size": 14.8, "mean_absolute_difference_in_changes_between_members_as_percent_of_their_mean_size": 210.5}}}, {"quantity": "the wurtzite phase's thickness coupling kt², in %", "methods_and_checks": ["DFT, for one domain at 0 K, from structures that the learned potential PET-MAD proposed. Each functional has its own relaxations. This quantity wasn't checked against measurements in GaN."], "members": [{"member": "n = 0 (Ga48N48)", "r²SCAN+rVV10": 1.6, "r²SCAN": 1.4, "PBEsol": 1.5, "LDA": 1.7, "HSE06": 1.6}, {"member": "n = 1 (Ga44Zn3MoN48)", "r²SCAN+rVV10": 1.5, "r²SCAN": 1.2, "PBEsol": 1.4, "LDA": 1.7, "HSE06": 1.2}, {"member": "n = 2 (Ga40Zn6Mo2N48)", "note": "Its own record lists a doubt. In PBEsol and LDA the wurtzite phase's gap is under 0.6 eV, where a functional's error in the gap can weigh heavily on the responses.", "r²SCAN+rVV10": 1.6, "r²SCAN": 1.3, "PBEsol": 1.5, "LDA": 1.8, "HSE06": 1.2}, {"member": "n = 4 (Ga32Zn12Mo4N48)", "note": "No value in r²SCAN+rVV10. Its gap is under 0.3 eV, so no response was calculated.", "HSE06": 1.0}, {"member": "n = 6 (Ga24Zn18Mo6N48)", "note": "No value in r²SCAN+rVV10. Its gap is under 0.3 eV, so no response was calculated. Its own record lists a doubt. ", "HSE06": 0.7}], "agreement": {"margin": 0.15, "all methods": {"on_each_member's_sign": {"agree": 3, "disagree": 0}, "on_each_pair's_order": {"agree": 0, "disagree": 0, "too_close_to_tell": 3}}, "r²SCAN+rVV10 against HSE06": {"on_each_member's_sign": {"agree": 3, "disagree": 0}, "on_each_pair's_order": {"agree": 0, "disagree": 0, "too_close_to_tell": 3}, "mean_difference": 0.233, "mean_absolute_difference_as_percent_of_the_mean_size": 17.5, "mean_absolute_difference_in_changes_between_members_as_percent_of_their_mean_size": 100.0}, "r²SCAN against HSE06": {"on_each_member's_sign": {"agree": 3, "disagree": 0}, "on_each_pair's_order": {"agree": 1, "disagree": 0, "too_close_to_tell": 2}, "mean_difference": -0.0333, "mean_absolute_difference_as_percent_of_the_mean_size": 7.5, "mean_absolute_difference_in_changes_between_members_as_percent_of_their_mean_size": 75.0}, "PBEsol against HSE06": {"on_each_member's_sign": {"agree": 3, "disagree": 0}, "on_each_pair's_order": {"agree": 0, "disagree": 0, "too_close_to_tell": 3}, "mean_difference": 0.133, "mean_absolute_difference_as_percent_of_the_mean_size": 15.0, "mean_absolute_difference_in_changes_between_members_as_percent_of_their_mean_size": 100.0}, "LDA against HSE06": {"on_each_member's_sign": {"agree": 3, "disagree": 0}, "on_each_pair's_order": {"agree": 0, "disagree": 0, "too_close_to_tell": 3}, "mean_difference": 0.4, "mean_absolute_difference_as_percent_of_the_mean_size": 30.0, "mean_absolute_difference_in_changes_between_members_as_percent_of_their_mean_size": 125.0}}}, {"quantity": "the wurtzite phase's C33, in GPa", "methods_and_checks": ["DFT, for one domain at 0 K, from structures that the learned potential PET-MAD proposed. Each functional has its own relaxations. Against measurements, the stiffness of stress-free cells in r²SCAN+rVV10 had errors of −2 to +5% (5 values) in GaN."], "members": [{"member": "n = 0 (Ga48N48)", "r²SCAN+rVV10": 404.0, "r²SCAN": 399.0, "PBEsol": 382.0, "LDA": 409.0, "HSE06": 401.0}, {"member": "n = 1 (Ga44Zn3MoN48)", "r²SCAN+rVV10": 374.0, "r²SCAN": 369.0, "PBEsol": 353.0, "LDA": 379.0, "HSE06": 369.0}, {"member": "n = 2 (Ga40Zn6Mo2N48)", "note": "Its own record lists a doubt. In PBEsol and LDA the wurtzite phase's gap is under 0.6 eV, where a functional's error in the gap can weigh heavily on the responses.", "r²SCAN+rVV10": 347.0, "r²SCAN": 342.0, "PBEsol": 328.0, "LDA": 352.0, "HSE06": 342.0}, {"member": "n = 4 (Ga32Zn12Mo4N48)", "note": "No value in r²SCAN+rVV10. Its gap is under 0.3 eV, so no response was calculated.", "HSE06": 312.0}, {"member": "n = 6 (Ga24Zn18Mo6N48)", "note": "No value in r²SCAN+rVV10. Its gap is under 0.3 eV, so no response was calculated. Its own record lists a doubt. ", "HSE06": 238.0}], "agreement": {"margin": 1.5, "all methods": {"on_each_member's_sign": {"agree": 3, "disagree": 0}, "on_each_pair's_order": {"agree": 3, "disagree": 0}}, "r²SCAN+rVV10 against HSE06": {"on_each_member's_sign": {"agree": 3, "disagree": 0}, "on_each_pair's_order": {"agree": 3, "disagree": 0}, "mean_difference": 4.33, "mean_absolute_difference_as_percent_of_the_mean_size": 1.2, "mean_absolute_difference_in_changes_between_members_as_percent_of_their_mean_size": 3.4}, "r²SCAN against HSE06": {"on_each_member's_sign": {"agree": 3, "disagree": 0}, "on_each_pair's_order": {"agree": 3, "disagree": 0}, "mean_difference": -0.667, "mean_absolute_difference_as_percent_of_the_mean_size": 0.2, "mean_absolute_difference_in_changes_between_members_as_percent_of_their_mean_size": 3.4}, "PBEsol against HSE06": {"on_each_member's_sign": {"agree": 3, "disagree": 0}, "on_each_pair's_order": {"agree": 3, "disagree": 0}, "mean_difference": -16.3, "mean_absolute_difference_as_percent_of_the_mean_size": 4.4, "mean_absolute_difference_in_changes_between_members_as_percent_of_their_mean_size": 8.5}, "LDA against HSE06": {"on_each_member's_sign": {"agree": 3, "disagree": 0}, "on_each_pair's_order": {"agree": 3, "disagree": 0}, "mean_difference": 9.33, "mean_absolute_difference_as_percent_of_the_mean_size": 2.5, "mean_absolute_difference_in_changes_between_members_as_percent_of_their_mean_size": 3.4}}}]}